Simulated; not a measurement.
{"formula": "In4Ti3Br12", "space_group": "Cm", "property": "surface energy and band edges", "of": {"face": "(0 0 1)", "terminations": ["In, with 3 Br at 0.37 Å beneath it as cut", "In, with 3 Br at 0.55 Å beneath it as cut"]}, "method": {"name": "r²SCAN+U+rVV10 (U = 1.4 eV on Ti) on a slab", "program": "dft"}, "notes": ["The slab's two sides differ, so its energy and stress are their means, and any pair of numbers is in the order of the terminations.", "With a U, the d or f electrons at a face may have several states, and no other was sought.", "The slab is bare and stoichiometric. A learned potential (PET-OMat) chose its cut.", "The remaining notes are on the crystal's structure and ground state.", "In our tests on five chlorides and bromides, the gap in r²SCAN with a U was up to 1.5 eV too narrow.", "r²SCAN+U+rVV10 can choose the wrong magnetic order, or give one to a crystal that really has none.", "With a U, an order of the d orbitals can distort a crystal far more than it really does."], "caution": "Some of these results are doubtful; see the notes after them.", "values": {"mean_surface_energy_J_per_m2": null, "ionisation_energy_eV": null, "electron_affinity_eV": null}, "structure": {"cell": {"a": 12.755, "b": 7.373, "c": 13.015, "beta": 107.67}, "sites": [["In", "2a", 0, 0, 0], ["In", "2a", 0.1678, 0, 0.592], ["In", "2a", 0.3661, 0, 0.2168], ["In", "2a", 0.5978, 0, 0.8242], ["Ti", "2a", 0.6683, 0, 0.1543], ["Ti", "2a", 0.7545, 0, 0.4025], ["Ti", "2a", 0.8483, 0, 0.6638], ["Br", "2a", 0.0516, 0, 0.7786], ["Br", "2a", 0.4691, 0, 0.0314], ["Br", "2a", 0.6409, 0, 0.5419], ["Br", "2a", 0.8754, 0, 0.2713], ["Br", "4b", 0.128, 0.2511, 0.2809], ["Br", "4b", 0.2121, 0.2516, 0.0292], ["Br", "4b", 0.3056, 0.252, 0.7807], ["Br", "4b", 0.3851, 0.2557, 0.5334]], "relaxed_in": "r²SCAN+U+rVV10 (U = 1.4 eV on Ti)", "starting_structure": "a calculated one from the Materials Cloud three-dimensional crystals database, as copied in the data set Massive Atomic Diversity", "slab": {"atoms": 76, "thickness_A": 24.8, "surface_cell": {"a": 7.37, "b": 12.75, "gamma": 90.0}}}, "ground_state": {"method": "r²SCAN+U+rVV10", "program": "dft", "energy_above_hull_meV_per_atom": 3, "magnetic_order": "antiferromagnetic", "kind_of_order_is_decided_in_this_method": false}, "notes_on_the_results": {"notes": ["Those differ slightly, which adds to the error of any difference between the runs, and can by itself fail a check.", "As cut, the slab has an electric field inside, from a polar cut or from charge that passes between its sides, and it wasn't relaxed. Another termination of this face needn't have one. Such a field tilts a slab's levels, and makes its energy depend on its thickness. So its figures are unreliable, and none is given as a value.", "The cut breaks 8.5 In–Br (3.14 to 3.56 Å) bonds per nm², besides 4.3 In–Br (3.65 Å) contacts, for the two new faces together.", "The remaining notes are on the crystal's structure and ground state.", "The crystal's relaxation began in space group R-3m with 19 atoms in the primitive cell, and didn't keep that symmetry.", "The magnetic order is undecided, since the lowest states are too close to rank with confidence.", "The gap depends on the order: in r²SCAN+U+rVV10 and on the same k-points, another state, with a net moment of 2.0 μB per formula unit, has a gap that is 0.12 eV narrower."], "on_the_method": {"known_error": "None applies, since it gives no value."}}, "run_times": {"this_property": ["The learned potential PET-OMat, first guess at the structure, which DFT may not use (38 atoms): 20 s on 4 vCPUs (AMD EPYC).", "The learned potential PET-OMat, screening and relaxations of candidate slabs, 5 runs: from 2.5 min (at most 96 atoms, 1 face) to 11 min (at most 200 atoms, 7 faces) on 16 vCPUs, summing to 24 min.", "r²SCAN+U+rVV10 single point, 5 runs (spin-polarised, cell with vacuum): from 5.6 min (114 atoms, 4 k-points) to 54 min (114 atoms, 24 k-points) on 32 vCPUs (AMD EPYC), summing to 97 min.", "r²SCAN+U+rVV10 single point, 8 runs (spin-polarised): from 19 s (38 atoms, 12 k-points) to 9.7 min (76 atoms, 6 k-points, cell with vacuum) on 16 vCPUs (AMD EPYC), summing to 25 min.", "r²SCAN+U+rVV10 single point, out of memory, 2 runs (114 atoms, spin-polarised, cell with vacuum): 40 s (4 k-points) and 65 s (24 k-points) on 32 vCPUs.", "r²SCAN+U+rVV10 single point, 2 runs (114 atoms, 3 k-points, spin-polarised, cell with vacuum): 24 to 31 min each on 32 vCPUs (AMD EPYC).", "r²SCAN+U+rVV10 single point with band energies (38 atoms, 9 k-points, bands at 1 k-point, spin-polarised): 21 s on 16 vCPUs (AMD EPYC).", "HSE06 single point with band energies (38 atoms, 9 k-points, bands at 2 k-points, spin-polarised): 96 s on 32 vCPUs (AMD EPYC).", "Together these used 96 vCPU-hours.", "These runs were for 8 cuts of its faces together."]}}